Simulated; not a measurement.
{"formula": "CsCl4", "space_group": "P2_1/c", "property": "relaxed structure and formation energy", "method": {"name": "r²SCAN+rVV10", "program": "dft"}, "notes": ["A learned potential took the relaxation's first steps, and DFT finished it. No distortion of lower symmetry was looked for, except any that an order of spins or orbitals brings, so the crystal may be unstable against one.", "The hull is built from a list of measured and predicted phases of these elements, in the same method. Most of those were relaxed by a learned potential and then loosely by DFT, which in a few left the potential's cell as it was.", "A label such as Cl1 counts that element's sites, in the structure's order.", "The formation energy is relative to bcc Cs and Cl₂ molecules.", "Our list of phases has no other structure of this formula, so none was compared.", "DFT overbinds the Cl₃⁻ ion. In our test of the free ion, Cl⁻ and Cl₂ bind by 1.07 eV in CCSD(T), but by 1.50 in r²SCAN and 1.29 in HSE06. So a crystal that holds it can seem more stable than it is, by about that difference for each ion. In our tests on three salts of Br₃⁻ and I₃⁻, which are measured from the solid halogens, r²SCAN and HSE06 differed by under 0.1 eV, against 0.6 to 0.7 for those of F₃⁻.", "The gap of a halide in r²SCAN+rVV10 is typically 25 to 35% too narrow, by our tests."], "values": {"formation_energy_eV_per_atom": -1.106, "energy_above_hull_meV_per_atom": 1, "cohesive_energy_eV_per_atom": 2.31, "band_gap_eV": 2.8, "gap_is_direct": true, "least_direct_gap_eV": 2.8, "density_g_per_cm3": 2.95, "volume_Å3_per_atom": 30.9, "magnetic_order": "none", "dimensions_of_bonding": 3, "is_polar": false, "nearest_neighbours_Å": {"Cl–Cl": 2.1, "Cs–Cl": 3.41}, "neighbours": {"Cs": "11 Cl at 3.41 to 3.82 Å [1 more Cl at 4.39 Å]", "Cl1": "1 Cl at 2.10 Å and 3 Cs (1 at 3.50, 1 at 3.57 and 1 at 3.71 Å)", "Cl2": "1 Cl at 2.40 Å and 3 Cs (1 at 3.50, 1 at 3.55 and 1 at 3.63 Å)", "Cl3": "2 Cl at 2.22 and 2.40 Å (176° apart) and 2 Cs at 3.54 and 3.82 Å", "Cl4": "1 Cl at 2.22 Å and 3 Cs (1 at 3.41, 1 at 3.42 and 1 at 3.44 Å)"}, "lowest_mixture_of_other_formulas": [{"formula": "CsCl3", "space_group": "Pnma", "share_of_atoms": 0.8, "formation_energy_eV_per_atom": -1.332, "structure_is_by_analogy": true}, {"formula": "Cl2", "space_group": "Cmce", "share_of_atoms": 0.2, "formation_energy_eV_per_atom": -0.207, "structure_is_from": "the Materials Project"}], "energy_above_that_mixture_meV_per_atom": 1}, "structure": {"cell": {"a": 8.849, "b": 7.517, "c": 10.198, "beta": 114.35}, "sites": [["Cs", "4e", 0.2215, 0.1428, 0.3052], ["Cl", "4e", 0.0507, 0.6261, 0.9985], ["Cl", "4e", 0.1792, 0.5431, 0.4631], ["Cl", "4e", 0.3704, 0.7027, 0.3952], ["Cl", "4e", 0.4627, 0.1341, 0.6703]], "relaxed_in": "r²SCAN+rVV10", "before_relaxation": {"source": "a guess, made by putting other elements into another crystal's structure, and relaxing or resizing it with learned potentials", "space_group": "P2_1/c", "cell": {"a": 9.106, "b": 7.545, "c": 10.28, "beta": 112.08}, "sites": [["Cs", "4e", 0.2217, 0.1354, 0.2958], ["Cl", "4e", 0.049, 0.6251, 0.9957], ["Cl", "4e", 0.1703, 0.5378, 0.4523], ["Cl", "4e", 0.37, 0.7, 0.3981], ["Cl", "4e", 0.4567, 0.1383, 0.6531]]}}, "notes_on_the_results": {"notes": ["No moments survive from a start with parallel spins.", "The band gap is direct, at a point near k = (0.06, 0.41, −0.03). The valence bands are as high at the zone-boundary point k = (0.5, 0, 0), to within 0.01 eV. The conduction bands are as low at a point near k = (0.21, 0.38, −0.24), to within 0.01 eV. Here k is in the reciprocal axes of the conventional cell."], "on_the_method": {"known_error": "On compounds with a large volume per atom in our tests, it missed measured formation enthalpies by 0.06 eV per atom and volumes by 1.7% on average. Its competing phases and elements may have used any of our builds. Put on one zero, their energies agreed within 0.13 meV per atom in nine of ten, but about one magnetic run in fifty ended in another state."}}, "run_times": {"relaxation_and_ground_state": ["The learned potential PET-MAD, first guess at the structure, which DFT may not use (20 atoms): 11 s on 4 vCPUs (AMD EPYC).", "r²SCAN+rVV10 single point, 2 runs (20 atoms): 9 s (16 k-points, spin-polarised) and 14 s (72 k-points) on 16 vCPUs (Intel Xeon).", "r²SCAN+rVV10 relaxation (20 atoms, 16 k-points, 9 steps): 22 s on 16 vCPUs (Intel Xeon).", "r²SCAN+rVV10 single point with band energies, 3 runs (20 atoms, 3×3×3 k-mesh): from 8 s (bands at 30 k-points) to 28 s (bands at 71 k-points) on 16 vCPUs, summing to 55 s.", "Together these used 27 vCPU-minutes."]}}